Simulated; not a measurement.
{"formula": "Sc3MoO7", "space_group": "C222_1", "property": "phonon spectrum", "method": {"name": "harmonic phonons by finite displacements in r²SCAN+U", "program": "Our DFT code for the forces and phonopy 4.13 for the interpolation, with our own scripts for the force constants and sums", "known_error": "In our tests of r²SCAN, 11 of 136 crystals with a measured structure had an imaginary mode, and in 7 crystals whose lowest mode was at 20i to 73i cm⁻¹, VASP's lay within 9 cm⁻¹ of it."}, "notes": ["The force constants are from frozen waves at 6 distinct wavevectors, on a superlattice that is at least 12 Å across.", "The LO–TO splitting is from Born charges and ε∞ found by perturbation theory in our DFT code with PBEsol+U, on the crystal as relaxed in PBEsol+U, with a U of 4.38 eV on Mo, so the longitudinal modes and the highest frequency are less sure than the rest.", "The optical frequencies at Γ are without the shift of the longitudinal modes.", "The zone's boundary is listed only where a wave doubles the cell.", "The dispersion's lines are in the reciprocal axes of the conventional cell, and run from Γ up to the wave that doubles the primitive cell. A point with * is interpolated, which is least sure for the lowest branches, and can make a real mode imaginary. At ζ = 0 the longitudinal modes have their shift for that direction.", "A negative frequency is an imaginary one.", "Wavevectors q are in the reciprocal axes of the conventional cell. After ≡ comes the shortest equivalent one.", "The remaining notes are on the crystal's structure and ground state.", "The gap in r²SCAN+U may be too narrow, but a U on Mo or W can also open a gap in a crystal that is really a metal.", "r²SCAN+U can choose the wrong magnetic order, or give one to a crystal that really has none.", "A U can give moments to a compound with one d electron that really has none, as it does the metal SrVO₃, and VO₂, whose ions really pair."], "caution": "Some of these results are doubtful; see the notes after them.", "values": {"has_imaginary_modes": true, "most_imaginary_frequency_cm-1": -339, "most_imaginary_at": "q = (1, 0, 0) ≡ (0, 1, 0)", "highest_frequency_cm-1": 885, "optical_frequencies_at_gamma_cm-1": [-103, -51, 63, 110, 132, 142, 152, 160, 169, 170, 171, 178, 197, 213, 220, 222, 233, 237, 243, 243, 253, 266, 273, 281, 285, 292, 294, 296, 308, 315, 322, 324, 335, 338, 343, 356, 362, 368, 375, 390, 396, 416, 443, 445, 448, 474, 479, 487, 489, 494, 531, 536, 546, 550, 566, 596, 647, 665, 698, 712, 727, 813, 884], "highest_longitudinal_frequency_at_gamma_cm-1": 885, "frequencies_at_zone_boundary_cm-1": {"q = (1, 0, 0) ≡ (0, 1, 0)": [-339, -58, 22, 65, 106, 127, 133, 134, 142, 143, 162, 163, 173, 181, 186, 188, 203, 204, 206, 224, 224, 230, 248, 260, 266, 274, 281, 286, 286, 298, 300, 317, 318, 319, 325, 330, 338, 346, 349, 357, 371, 374, 386, 390, 410, 431, 441, 464, 466, 470, 472, 498, 502, 549, 558, 572, 606, 621, 654, 655, 665, 727, 768, 770, 822, 877], "q = (1, 0, 1/2) ≡ (0, 1, 1/2)": [-222, -222, 73, 73, 110, 110, 131, 131, 141, 141, 159, 159, 175, 175, 194, 194, 202, 202, 220, 220, 238, 238, 259, 259, 274, 274, 288, 288, 295, 295, 305, 305, 310, 310, 337, 337, 342, 342, 352, 352, 378, 378, 393, 393, 411, 411, 436, 436, 456, 456, 472, 472, 529, 529, 578, 578, 603, 603, 671, 671, 703, 703, 740, 740, 864, 864], "q = (1/2, 1/2, 0)": [-158, -70, 49, 70, 88, 103, 133, 135, 137, 137, 152, 155, 173, 180, 182, 198, 206, 207, 232, 239, 248, 258, 258, 264, 267, 276, 282, 285, 291, 298, 304, 308, 320, 320, 323, 331, 336, 340, 354, 357, 361, 384, 396, 405, 427, 433, 445, 455, 456, 459, 466, 532, 537, 540, 543, 558, 591, 600, 652, 657, 685, 692, 729, 788, 818, 881], "q = (1/2, 1/2, 1/2)": [-149, -149, 76, 76, 107, 107, 126, 126, 132, 132, 151, 151, 173, 173, 184, 184, 201, 201, 228, 228, 253, 253, 260, 260, 278, 278, 282, 282, 300, 300, 308, 308, 321, 321, 336, 336, 341, 341, 357, 357, 378, 378, 402, 402, 416, 416, 437, 437, 462, 462, 481, 481, 525, 525, 569, 569, 598, 598, 649, 649, 704, 704, 740, 740, 864, 864], "q = (0, 0, 1/2)": [-86, -86, 89, 89, 107, 107, 118, 118, 157, 157, 165, 165, 178, 178, 186, 186, 209, 209, 216, 216, 235, 235, 250, 250, 268, 268, 286, 286, 297, 297, 300, 300, 321, 321, 339, 339, 352, 352, 363, 363, 389, 389, 398, 398, 432, 432, 451, 451, 466, 466, 482, 482, 515, 515, 558, 558, 588, 588, 639, 639, 687, 687, 736, 736, 865, 865]}, "dispersion_cm-1": {"(ζ, 0, 0)": {"ζ = 0": [-103, -51, 0, 0, 0, 63, 110, 132, 142, 152, 161, 169, 170, 171, 178, 197, 213, 220, 230, 233, 237, 243, 249, 253, 266, 281, 285, 287, 292, 294, 296, 308, 315, 324, 335, 336, 343, 356, 358, 368, 375, 390, 396, 404, 443, 445, 448, 451, 474, 484, 489, 494, 531, 535, 545, 550, 566, 596, 620, 647, 685, 698, 727, 768, 813, 885], "ζ = 1/2*": [-174, -165, 46, 56, 90, 94, 116, 118, 137, 153, 158, 161, 174, 179, 191, 204, 210, 220, 230, 235, 244, 250, 258, 259, 271, 280, 286, 286, 298, 302, 306, 309, 316, 318, 322, 329, 337, 338, 357, 357, 361, 379, 398, 401, 425, 437, 445, 449, 458, 464, 472, 519, 519, 536, 561, 583, 586, 597, 633, 653, 680, 719, 738, 775, 825, 882], "ζ = 1": [-339, -58, 22, 65, 106, 127, 133, 134, 142, 143, 162, 163, 173, 181, 186, 188, 203, 204, 206, 224, 224, 230, 248, 260, 266, 274, 281, 286, 286, 298, 300, 317, 318, 319, 325, 330, 338, 346, 349, 357, 371, 374, 386, 390, 410, 431, 441, 464, 466, 470, 472, 498, 502, 549, 558, 572, 606, 621, 654, 655, 665, 727, 768, 770, 822, 877]}, "(0, ζ, 0)": {"ζ = 0": [-82, -51, 0, 0, 0, 63, 119, 132, 142, 160, 169, 170, 171, 178, 197, 202, 213, 220, 222, 233, 239, 243, 243, 262, 266, 273, 281, 286, 292, 294, 308, 315, 322, 324, 335, 338, 343, 356, 358, 362, 375, 390, 393, 416, 432, 443, 445, 460, 479, 487, 489, 494, 511, 531, 536, 546, 566, 596, 609, 665, 698, 712, 727, 762, 813, 884], "ζ = 1/2*": [-198, -66, 60, 66, 98, 109, 124, 137, 145, 153, 157, 168, 175, 183, 187, 190, 203, 206, 214, 218, 229, 233, 245, 255, 257, 273, 276, 279, 285, 295, 302, 313, 314, 323, 328, 345, 348, 350, 351, 363, 378, 380, 399, 403, 413, 430, 442, 457, 466, 481, 482, 499, 507, 531, 550, 572, 585, 598, 639, 655, 683, 726, 748, 771, 812, 880], "ζ = 1": [-339, -58, 22, 65, 106, 127, 133, 134, 142, 143, 162, 163, 173, 181, 186, 188, 203, 204, 206, 224, 224, 230, 248, 260, 266, 274, 281, 286, 286, 298, 300, 317, 318, 319, 325, 330, 338, 346, 349, 357, 371, 374, 386, 390, 410, 431, 441, 464, 466, 470, 472, 498, 502, 549, 558, 572, 606, 621, 654, 655, 665, 727, 768, 770, 822, 877]}, "(0, 0, ζ)": {"ζ = 0": [-103, -51, 0, 0, 0, 80, 110, 132, 143, 152, 160, 169, 171, 172, 178, 205, 215, 220, 222, 233, 237, 243, 244, 253, 266, 273, 285, 292, 294, 296, 308, 315, 322, 324, 334, 335, 338, 356, 362, 368, 374, 375, 396, 416, 443, 444, 448, 463, 474, 479, 487, 489, 494, 535, 546, 550, 566, 596, 627, 647, 665, 706, 712, 778, 813, 884], "ζ = 1/4*": [-99, -62, 49, 61, 87, 97, 110, 130, 144, 152, 159, 164, 165, 176, 181, 200, 209, 215, 224, 231, 235, 242, 250, 255, 268, 270, 273, 288, 294, 295, 306, 318, 322, 330, 334, 336, 337, 358, 361, 367, 373, 382, 397, 410, 434, 441, 449, 464, 466, 471, 485, 486, 495, 535, 550, 563, 564, 597, 631, 645, 673, 700, 718, 760, 836, 880], "ζ = 1/2": [-86, -86, 89, 89, 107, 107, 118, 118, 157, 157, 165, 165, 178, 178, 186, 186, 209, 209, 216, 216, 235, 235, 250, 250, 268, 268, 286, 286, 297, 297, 300, 300, 321, 321, 339, 339, 352, 352, 363, 363, 389, 389, 398, 398, 432, 432, 451, 451, 466, 466, 482, 482, 515, 515, 558, 558, 588, 588, 639, 639, 687, 687, 736, 736, 865, 865]}}, "density_of_states": {"bin_width_cm-1": 50, "percent_of_modes": [0, 4, 7, 10, 9, 11, 13, 8, 7, 6, 4, 4, 3, 3, 3, 1, 1, 2], "percent_imaginary": 3.1}, "mean_frequency_cm-1": null, "zero_point_energy_meV_per_atom": null, "vibrational_entropy_J_per_K_mol_atoms": null, "isochoric_heat_capacity_J_per_K_mol_atoms": null}, "structure": {"cell": {"a": 7.177, "b": 9.969, "c": 7.013}, "sites": [["Sc", "4a", 0.0437, 0, 0], ["Sc", "8c", 0.2298, 0.2653, 0.7571], ["Mo", "4a", 0.5055, 0, 0], ["O", "4b", 0, 0.1299, 0.25], ["O", "4b", 0, 0.5872, 0.25], ["O", "4b", 0, 0.8596, 0.25], ["O", "8c", 0.188, 0.3685, 0.0436], ["O", "8c", 0.2114, 0.3763, 0.4702]], "relaxed_in": "r²SCAN+U (U = 2.7 eV on Mo)", "starting_structure": "a calculated one from the Alexandria database"}, "ground_state": {"method": "r²SCAN+U", "program": "our DFT code", "energy_above_hull_meV_per_atom": 78, "magnetic_order": "ferromagnetic", "kind_of_order_is_decided_in_this_method": false}, "notes_on_the_results": {"notes": ["There are imaginary modes at 6 of the 6 wavevectors that were calculated. The lowest calculated mode is 339i cm⁻¹ at the zone-boundary point q = (1, 0, 0) ≡ (0, 1, 0). It has 88% of its kinetic energy on O and 11% on Sc. O moves furthest. So the crystal, as calculated, would distort at 0 K.", "The sums over the modes don't count as values, since they need every mode to be real. With every imaginary mode, which is 3.1% of all, taken as a real one of the same size, the sums over the zone give a mean frequency of 357 cm⁻¹, a zero-point energy of 66.4 meV per atom, and at 298 K an entropy of 18.9 and a heat capacity of 19.2 J/(K·mol of atoms). The lowest gap in the spectrum runs from 788 to 811 cm⁻¹.", "The forces are those of its calculated ferromagnetic order at 0 K.", "The remaining notes are on the crystal's structure and ground state.", "The magnetic order is undecided, since the lowest states are too close to rank with confidence.", "The gap depends on the order: in r²SCAN+U and on the same k-points, another state, with opposed spins and no net moment, has a gap that is 0.27 eV wider."]}, "run_times": {"this_property": ["Our DFT code, r²SCAN+U single point, 158 runs (spin-polarised): from 27 s (22 atoms, 128 k-points) to 2.3 min (44 atoms, 64 k-points) on 16 vCPUs, summing to 3.8 h.", "Our DFT code, PBEsol+U single point, 4 runs (22 atoms, spin-polarised): from 13 s (3×3×3 k-mesh, light settings) to 23 s (48 k-points) on 4 vCPUs (AMD EPYC), summing to 72 s.", "Our DFT code, PBEsol+U single point (22 atoms, 180 k-points, spin-polarised): 21 s on 16 vCPUs (AMD EPYC).", "Our DFT code, PBEsol+U search for the lowest filling of the orbitals, 2 runs (22 atoms, spin-polarised, light settings): 14 s (3×3×3 k-mesh) and 81 s (8 k-points) on 4 vCPUs (AMD EPYC).", "Our DFT code, PBEsol+U relaxation (22 atoms, 48 k-points, spin-polarised, 6 steps): 14 s on 16 vCPUs (AMD EPYC).", "Our DFT code, PBEsol+U single point with band energies, 2 runs (22 atoms, 180 k-points, spin-polarised): 17 s (bands at 8 k-points) and 25 s (bands at 70 k-points) on 16 vCPUs (AMD EPYC).", "Our DFT code, PBEsol+U DFPT permittivity and Born charges with their ground state (22 atoms, 5×5×5 k-mesh, further k-points of its own for the field's response, spin-polarised): 79 s on 16 vCPUs (AMD EPYC).", "phonopy, phonon spectrum and thermal properties from given force constants (22 atoms): 6 s on 4 vCPUs (AMD EPYC).", "phonopy, phonon density of states from given force constants (22 atoms): 3 s on 4 vCPUs (AMD EPYC).", "phonopy, phonon dispersion from given force constants (22 atoms): 2 s on 4 vCPUs (AMD EPYC).", "Together these used 62 vCPU-hours."]}}